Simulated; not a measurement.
{"formula": "La2Au3InGe4", "space_group": "P-4m2", "property": "relaxed structure and formation energy", "method": {"name": "r²SCAN", "program": "our DFT code", "known_error": "On alloys and other crystals with few anions or none in our tests, it missed measured formation enthalpies by 0.05 eV per atom and volumes by 1.5% on average. Its competing phases and elements may have used any of our builds. Put on one zero, their energies agreed within 0.13 meV per atom in nine of ten, but about one magnetic run in fifty ended in another state."}, "notes": ["A learned potential took the relaxation's first steps, and DFT finished it. No distortion of lower symmetry was looked for, except any that an order of spins or orbitals brings, so the crystal may be unstable against one.", "The values with spin–orbit coupling rest on a further run, with no atom moved. All the others leave it out. In our tests on six compounds, our DFT code and VASP differed by 0.01 eV per atom on average in the coupling's effect on the formation energy.", "The hull is built from a list of measured and predicted phases of these elements, in the same method. Most of those were relaxed by a learned potential and then loosely by DFT, which in a few left the potential's cell as it was.", "In our tests the cohesive energies of 22 transition metals missed by 0.4 eV per atom on average, and a compound carries its elements' errors in proportion.", "The states at the Fermi level are averaged over about 0.1 eV.", "A label such as Au1 counts that element's sites, in the structure's order.", "The formation energy is relative to double hcp La, fcc Au, tetragonal In and diamond Ge.", "Our list of phases has no other structure of this formula, so none was compared."], "values": {"formation_energy_eV_per_atom": -0.582, "energy_above_hull_meV_per_atom": 71, "cohesive_energy_eV_per_atom": 4.19, "band_gap_eV": 0.0, "states_at_fermi_level_per_eV_per_atom": 0.3, "unenhanced_sommerfeld_coefficient_mJ_per_K2_per_mol_of_atoms": 0.7, "density_g_per_cm3": 9.7, "volume_Å3_per_atom": 21.81, "magnetic_order": "none", "formation_energy_with_spin_orbit_eV_per_atom": -0.6, "band_gap_with_spin_orbit_eV": 0.0, "states_at_fermi_level_with_spin_orbit_per_eV_per_atom": 0.29, "dimensions_of_bonding": 3, "is_polar": false, "nearest_neighbours_Å": {"Au–Ge": 2.49, "In–Ge": 2.73, "La–Ge": 3.39}, "neighbours": {"La": "8 Ge (4 at 3.39 and 4 at 3.45 Å), 6 Au (4 at 3.44 and 2 at 3.58 Å) and 2 In at 3.58 Å", "Au1": "4 Ge at 2.73 Å, 4 In at 3.21 Å and 4 La at 3.58 Å", "Au2": "5 Ge (1 at 2.49 and 4 at 2.61 Å) and 4 La at 3.44 Å", "In": "4 Ge at 2.73 Å, 4 Au at 3.21 Å and 4 La at 3.58 Å", "Ge1 and Ge2": "4 Au at 2.61 Å, 4 Ge at 3.21 Å and 4 La at 3.39 Å", "Ge3": "3 Au (1 at 2.49 and 2 at 2.73 Å), 2 In at 2.73 Å and 4 La at 3.45 Å"}, "lowest_mixture_of_other_formulas": [{"formula": "LaAu2InGe", "space_group": "P4/nmm", "share_of_atoms": 0.5, "formation_energy_eV_per_atom": -0.72, "structure_is_by_analogy": true}, {"formula": "LaAuGe", "space_group": "P6_3mc", "share_of_atoms": 0.3, "formation_energy_eV_per_atom": -0.977, "structure_is_from": "the Materials Project"}, {"formula": "Ge", "share_of_atoms": 0.2}], "energy_above_that_mixture_meV_per_atom": 71}, "structure": {"cell": {"a": 4.541, "c": 10.577}, "sites": [["La", "2g", 0, 0.5, 0.2614], ["Au", "1a", 0, 0, 0], ["Au", "2g", 0, 0.5, 0.6213], ["In", "1b", 0.5, 0.5, 0], ["Ge", "1c", 0.5, 0.5, 0.5], ["Ge", "1d", 0, 0, 0.5], ["Ge", "2g", 0, 0.5, 0.857]], "relaxed_in": "r²SCAN", "before_relaxation": {"source": "a calculated one from the Alexandria database", "space_group": "P-4m2", "cell": {"a": 4.585, "c": 10.631}, "sites": [["La", "2g", 0, 0.5, 0.262], ["Au", "1a", 0, 0, 0], ["Au", "2g", 0, 0.5, 0.6217], ["In", "1b", 0.5, 0.5, 0], ["Ge", "1c", 0.5, 0.5, 0.5], ["Ge", "1d", 0, 0, 0.5], ["Ge", "2g", 0, 0.5, 0.8578]]}}, "notes_on_the_results": {"notes": ["No lower state came from starting with parallel spins.", "It has no gap, as the valence and conduction bands overlap, by at least 0.48 eV.", "With spin–orbit coupling it has no gap, as the valence and conduction bands overlap by at least 0.45 eV. Without it there is none, as they overlap by at least 0.48 eV. The two overlaps come from different k-points, so a change in them needn't all be the coupling's."]}, "run_times": {"relaxation_and_ground_state": ["The learned potential PET-MAD, first guess at the structure, which DFT may not use (10 atoms): 13 s on 4 vCPUs (AMD EPYC).", "Our DFT code, r²SCAN single point, 5 runs (10 atoms): from 12 s (144 k-points, light settings) to 29 s (384 k-points) on 4 vCPUs (AMD EPYC), summing to 1.8 min.", "Our DFT code, r²SCAN relaxation (10 atoms, 192 k-points, 5 steps): 11 s on 16 vCPUs (AMD EPYC).", "Our DFT code, r²SCAN single point with band energies, 2 runs (10 atoms, 196 k-points): 15 s (bands at 121 k-points) and 23 s (bands at 338 k-points) on 16 vCPUs (AMD EPYC).", "Our DFT code, r²SCAN single point with band energies, 2 runs (10 atoms, 196 k-points): 18 s (bands at 16 k-points) and 28 s (bands at 46 k-points) on 4 vCPUs (AMD EPYC).", "Our DFT code, r²SCAN single point with density of states (10 atoms, 147 k-points, 1,176-point k-mesh for the density of states): 17 s on 16 vCPUs (AMD EPYC).", "Our DFT code, r²SCAN+SOC single point with density of states (10 atoms, 147 k-points, 1,176-point k-mesh for the density of states): 48 s on 16 vCPUs (AMD EPYC).", "Our DFT code, r²SCAN+SOC single point with band energies (10 atoms, 147 k-points, bands at 13 k-points): 19 s on 16 vCPUs (AMD EPYC).", "Together these used 47 vCPU-minutes."]}}